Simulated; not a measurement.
{"material": "amorphous Ga₀.₈Ba₀.₂O₁.₄ on 4H-SiC", "family": "amorphous insulators on GaN and silicon carbide", "design": {"channel": "4H-SiC", "host": "Ga", "guest": "Ba", "share": 0.2, "nitrogen": 0}, "what": "one periodic stack of amorphous Ga₀.₈Ba₀.₂O₁.₄ and 4H-SiC(0001), with two interfaces", "formula": "Ba9Ga36C120H24O75Si120", "method": "Quenched from the melt with the learned potential PET-MAD, and partly relaxed in r²SCAN with the channel's inner planes held. The barriers use this stack's line-up, HSE06 edges for the channel, and dielectric-dependent PBE0 edges for the vibrating glass. The channel is two mirrored halves, whose backs are capped with hydrogen and face each other across a gap.", "check_against_measurements": {"summary": "Barriers for holes were compared with 18 photoemission values from three groups, mostly of simple oxides on GaN. A change of insulator within one group's values was 0.63 eV off, against 1.03 eV for predicting no change, but among the metal oxides alone it was hardly better than predicting no change. Barriers for electrons failed the same check (1.6 eV off, no better than no change), and oxynitrides, the interface's own dipole and the other properties are unchecked.", "properties": {"barrier for holes": {"bar": "missed, with an error in a change of 0.63 eV, where 0.5 was allowed and predicting no change gives 1.03", "least_change_taken_as_resolved": "0.65 eV"}}, "failed": {"barrier for electrons": "an error in a change of 1.63 eV, against a bar of 0.50 and 1.60 for predicting no change"}}, "known_limit": "Against 12 measured cases on GaN and SiC, ten of this method's conduction edges were within about 0.8 eV, as often high as low. MgO's was about 3 eV too low, and that of an oxide of Al and Ti 1.5 eV too high. So a change in the barrier for electrons between insulators was no better than predicting none.", "caveats": ["By our own rule, a cell is partly crystallised if its cations' strongest Bragg peak is over half a perfect crystal's. Glassy ones have 0.15 to 0.4 of it, and some lie between.", "The hybrid's gaps of these glasses can miss those of real films by about 2 eV either way. Silica's is 9.9 eV against a measured 8.9 (Afanas'ev and Stesmans, 2000), and MgO's barriers on GaN are 2.3 eV for holes and 0.1 for electrons, against a measured 1.2 and 2.8 (Supardan and colleagues, 2019)."], "quench_ps": 13.8, "partly_crystallised": false, "strongest_bragg_peak_of_the_cations": 0.194, "barriers_ev": {"electrons": -0.74, "holes": 2.883}, "r2scan_gap_at_one_k_point_ev": 1.176, "largest_force_left_ev_angstrom": 0.132, "structure_from_learned_potential": {"lattice_angstrom": [[9.228, 5.328, 0.0], [-9.228, 5.328, 0.0], [0.0, 0.0, 47.442]], "sites_fractional": [["Si", 0.0027, 0.5047, 0.5788], ["Si", 0.167, 0.838, 0.5778], ["Si", 0.0048, 0.0061, 0.5793], ["Si", 0.1708, 0.3393, 0.578], ["Si", 0.3363, 0.6731, 0.5779], ["Si", 0.3327, 0.1705, 0.5763], ["Si", 0.5006, 0.5046, 0.5774], ["Si", 0.6682, 0.8379, 0.5784], ["Si", 0.5014, 0.0046, 0.578], ["Si", 0.6675, 0.3375, 0.5779], ["Si", 0.8315, 0.6724, 0.5791], ["Si", 0.8349, 0.1717, 0.5792], ["C", 0.1683, 0.671, 0.5647], ["C", 0.3343, 0.0035, 0.5642], ["C", 0.1675, 0.171, 0.5642], ["C", 0.3347, 0.5056, 0.5643], ["C", 0.5023, 0.8387, 0.5648], ["C", 0.501, 0.3368, 0.5642], ["C", 0.6675, 0.6711, 0.5643], ["C", 0.8367, 0.0049, 0.5657], ["C", 0.6685, 0.1707, 0.5647], ["C", 0.8348, 0.505, 0.5658], ["C", 0.9998, 0.8373, 0.5652], ["C", 0.0019, 0.3375, 0.5653], ["Si", 0.1668, 0.6671, 0.5249], ["Si", 0.3335, 0.0004, 0.5246], ["Si", 0.1663, 0.1671, 0.5246], ["Si", 0.3333, 0.5009, 0.5247], ["Si", 0.5004, 0.8343, 0.5249], ["Si", 0.5002, 0.3338, 0.5246], ["Si", 0.667, 0.6676, 0.5248], ["Si", 0.8342, 0.0009, 0.5254], ["Si", 0.6671, 0.1672, 0.525], ["Si", 0.8336, 0.501, 0.5253], ["Si", 0.9996, 0.834, 0.5251], ["Si", 0.0002, 0.3339, 0.5252], ["C", 0.1667, 0.5, 0.5114], ["C", 0.3333, 0.8333, 0.5114], ["C", 0.1667, 1.0, 0.5114], ["C", 0.3333, 0.3333, 0.5114], ["C", 0.5, 0.6667, 0.5114], ["C", 0.5, 0.1667, 0.5114], ["C", 0.6667, 0.5, 0.5114], ["C", 0.8333, 0.8333, 0.5114], ["C", 0.6667, 1.0, 0.5114], ["C", 0.8333, 0.3333, 0.5114], ["C", 0.0, 0.6667, 0.5114], ["C", 0.0, 0.1667, 0.5114], ["Si", 0.1667, 0.5, 0.4715], ["Si", 0.3333, 0.8333, 0.4715], ["Si", 0.1667, 1.0, 0.4715], ["Si", 0.3333, 0.3333, 0.4715], ["Si", 0.5, 0.6667, 0.4715], ["Si", 0.5, 0.1667, 0.4715], ["Si", 0.6667, 0.5, 0.4715], ["Si", 0.8333, 0.8333, 0.4715], ["Si", 0.6667, 1.0, 0.4715], ["Si", 0.8333, 0.3333, 0.4715], ["Si", 0.0, 0.6667, 0.4715], ["Si", 0.0, 0.1667, 0.4715], ["C", 0.1667, 0.6667, 0.4582], ["C", 0.3333, 0.0, 0.4582], ["C", 0.1667, 0.1667, 0.4582], ["C", 0.3333, 0.5, 0.4582], ["C", 0.5, 0.8333, 0.4582], ["C", 0.5, 0.3333, 0.4582], ["C", 0.6667, 0.6667, 0.4582], ["C", 0.8333, 0.0, 0.4582], ["C", 0.6667, 0.1667, 0.4582], ["C", 0.8333, 0.5, 0.4582], ["C", 0.0, 0.8333, 0.4582], ["C", 0.0, 0.3333, 0.4582], ["Si", 0.1667, 0.6667, 0.4184], ["Si", 0.3333, 0.0, 0.4184], ["Si", 0.1667, 0.1667, 0.4184], ["Si", 0.3333, 0.5, 0.4184], ["Si", 0.5, 0.8333, 0.4184], ["Si", 0.5, 0.3333, 0.4184], ["Si", 0.6667, 0.6667, 0.4184], ["Si", 0.8333, 0.0, 0.4184], ["Si", 0.6667, 0.1667, 0.4184], ["Si", 0.8333, 0.5, 0.4184], ["Si", 0.0, 0.8333, 0.4184], ["Si", 0.0, 0.3333, 0.4184], ["C", 1.0, 0.5, 0.4053], ["C", 0.1667, 0.8333, 0.4053], ["C", 0.0, 0.0, 0.4053], ["C", 0.1667, 0.3333, 0.4053], ["C", 0.3333, 0.6667, 0.4053], ["C", 0.3333, 0.1667, 0.4053], ["C", 0.5, 0.5, 0.4053], ["C", 0.6667, 0.8333, 0.4053], ["C", 0.5, 1.0, 0.4053], ["C", 0.6667, 0.3333, 0.4053], ["C", 0.8333, 0.6667, 0.4053], ["C", 0.8333, 0.1667, 0.4053], ["Si", 1.0, 0.5, 0.3653], ["Si", 0.1667, 0.8333, 0.3653], ["Si", 0.0, 0.0, 0.3653], ["Si", 0.1667, 0.3333, 0.3653], ["Si", 0.3333, 0.6667, 0.3653], ["Si", 0.3333, 0.1667, 0.3653], ["Si", 0.5, 0.5, 0.3653], ["Si", 0.6667, 0.8333, 0.3653], ["Si", 0.5, 1.0, 0.3653], ["Si", 0.6667, 0.3333, 0.3653], ["Si", 0.8333, 0.6667, 0.3653], ["Si", 0.8333, 0.1667, 0.3653], ["C", 0.1667, 0.6667, 0.3521], ["C", 0.3333, 0.0, 0.3521], ["C", 0.1667, 0.1667, 0.3521], ["C", 0.3333, 0.5, 0.3521], ["C", 0.5, 0.8333, 0.3521], ["C", 0.5, 0.3333, 0.3521], ["C", 0.6667, 0.6667, 0.3521], ["C", 0.8333, 0.0, 0.3521], ["C", 0.6667, 0.1667, 0.3521], ["C", 0.8333, 0.5, 0.3521], ["C", 0.0, 0.8333, 0.3521], ["C", 0.0, 0.3333, 0.3521], ["H", 0.1667, 0.6667, 0.3295], ["H", 0.3333, 0.0, 0.3295], ["H", 0.1667, 0.1667, 0.3295], ["H", 0.3333, 0.5, 0.3295], ["H", 0.5, 0.8333, 0.3295], ["H", 0.5, 0.3333, 0.3295], ["H", 0.6667, 0.6667, 0.3295], ["H", 0.8333, 0.0, 0.3295], ["H", 0.6667, 0.1667, 0.3295], ["H", 0.8333, 0.5, 0.3295], ["H", 0.0, 0.8333, 0.3295], ["H", 0.0, 0.3333, 0.3295], ["Si", 0.9978, 0.4991, 0.0004], ["Si", 0.1656, 0.8337, 0.9991], ["Si", 0.0036, 0.9998, 0.0018], ["Si", 0.1655, 0.3347, 0.9998], ["Si", 0.3336, 0.6671, 1.0], ["Si", 0.3347, 0.1689, 0.0008], ["Si", 0.4981, 0.5002, 0.0003], ["Si", 0.6682, 0.8326, 0.0011], ["Si", 0.5025, 0.0049, 0.9981], ["Si", 0.6662, 0.3324, 0.9995], ["Si", 0.8327, 0.666, 0.0004], ["Si", 0.8336, 0.166, 0.0014], ["C", 0.1664, 0.6678, 0.0128], ["C", 0.3337, 0.0002, 0.0127], ["C", 0.1678, 0.1686, 0.0133], ["C", 0.3323, 0.5003, 0.0135], ["C", 0.5016, 0.8361, 0.0119], ["C", 0.5003, 0.3342, 0.0132], ["C", 0.666, 0.6663, 0.0138], ["C", 0.835, 0.9987, 0.0138], ["C", 0.6671, 0.1669, 0.0134], ["C", 0.8319, 0.4995, 0.0131], ["C", 0.0001, 0.8322, 0.0136], ["C", 0.9994, 0.3333, 0.0138], ["Si", 0.1666, 0.6671, 0.0528], ["Si", 0.3336, 0.9998, 0.0527], ["Si", 0.1671, 0.1674, 0.0532], ["Si", 0.3329, 0.5, 0.053], ["Si", 0.5001, 0.8341, 0.0526], ["Si", 0.5001, 0.3334, 0.053], ["Si", 0.6664, 0.6665, 0.0533], ["Si", 0.8335, 0.9996, 0.0535], ["Si", 0.6664, 0.1667, 0.053], ["Si", 0.8329, 0.4996, 0.0529], ["Si", 0.0002, 0.8329, 0.0533], ["Si", 0.0, 0.3336, 0.0532], ["C", 0.1667, 0.5, 0.0662], ["C", 0.3333, 0.8333, 0.0662], ["C", 0.1667, 1.0, 0.0662], ["C", 0.3333, 0.3333, 0.0662], ["C", 0.5, 0.6667, 0.0662], ["C", 0.5, 0.1667, 0.0662], ["C", 0.6667, 0.5, 0.0662], ["C", 0.8333, 0.8333, 0.0662], ["C", 0.6667, 1.0, 0.0662], ["C", 0.8333, 0.3333, 0.0662], ["C", 0.0, 0.6667, 0.0662], ["C", 0.0, 0.1667, 0.0662], ["Si", 0.1667, 0.5, 0.1061], ["Si", 0.3333, 0.8333, 0.1061], ["Si", 0.1667, 1.0, 0.1061], ["Si", 0.3333, 0.3333, 0.1061], ["Si", 0.5, 0.6667, 0.1061], ["Si", 0.5, 0.1667, 0.1061], ["Si", 0.6667, 0.5, 0.1061], ["Si", 0.8333, 0.8333, 0.1061], ["Si", 0.6667, 1.0, 0.1061], ["Si", 0.8333, 0.3333, 0.1061], ["Si", 0.0, 0.6667, 0.1061], ["Si", 0.0, 0.1667, 0.1061], ["C", 0.1667, 0.6667, 0.1194], ["C", 0.3333, 0.0, 0.1194], ["C", 0.1667, 0.1667, 0.1194], ["C", 0.3333, 0.5, 0.1194], ["C", 0.5, 0.8333, 0.1194], ["C", 0.5, 0.3333, 0.1194], ["C", 0.6667, 0.6667, 0.1194], ["C", 0.8333, 0.0, 0.1194], ["C", 0.6667, 0.1667, 0.1194], ["C", 0.8333, 0.5, 0.1194], ["C", 0.0, 0.8333, 0.1194], ["C", 0.0, 0.3333, 0.1194], ["Si", 0.1667, 0.6667, 0.1592], ["Si", 0.3333, 0.0, 0.1592], ["Si", 0.1667, 0.1667, 0.1592], ["Si", 0.3333, 0.5, 0.1592], ["Si", 0.5, 0.8333, 0.1592], ["Si", 0.5, 0.3333, 0.1592], ["Si", 0.6667, 0.6667, 0.1592], ["Si", 0.8333, 0.0, 0.1592], ["Si", 0.6667, 0.1667, 0.1592], ["Si", 0.8333, 0.5, 0.1592], ["Si", 0.0, 0.8333, 0.1592], ["Si", 0.0, 0.3333, 0.1592], ["C", 1.0, 0.5, 0.1724], ["C", 0.1667, 0.8333, 0.1724], ["C", 0.0, 0.0, 0.1724], ["C", 0.1667, 0.3333, 0.1724], ["C", 0.3333, 0.6667, 0.1724], ["C", 0.3333, 0.1667, 0.1724], ["C", 0.5, 0.5, 0.1724], ["C", 0.6667, 0.8333, 0.1724], ["C", 0.5, 1.0, 0.1724], ["C", 0.6667, 0.3333, 0.1724], ["C", 0.8333, 0.6667, 0.1724], ["C", 0.8333, 0.1667, 0.1724], ["Si", 1.0, 0.5, 0.2123], ["Si", 0.1667, 0.8333, 0.2123], ["Si", 0.0, 0.0, 0.2123], ["Si", 0.1667, 0.3333, 0.2123], ["Si", 0.3333, 0.6667, 0.2123], ["Si", 0.3333, 0.1667, 0.2123], ["Si", 0.5, 0.5, 0.2123], ["Si", 0.6667, 0.8333, 0.2123], ["Si", 0.5, 1.0, 0.2123], ["Si", 0.6667, 0.3333, 0.2123], ["Si", 0.8333, 0.6667, 0.2123], ["Si", 0.8333, 0.1667, 0.2123], ["C", 0.1667, 0.6667, 0.2256], ["C", 0.3333, 0.0, 0.2256], ["C", 0.1667, 0.1667, 0.2256], ["C", 0.3333, 0.5, 0.2256], ["C", 0.5, 0.8333, 0.2256], ["C", 0.5, 0.3333, 0.2256], ["C", 0.6667, 0.6667, 0.2256], ["C", 0.8333, 0.0, 0.2256], ["C", 0.6667, 0.1667, 0.2256], ["C", 0.8333, 0.5, 0.2256], ["C", 0.0, 0.8333, 0.2256], ["C", 0.0, 0.3333, 0.2256], ["H", 0.1667, 0.6667, 0.2481], ["H", 0.3333, 0.0, 0.2481], ["H", 0.1667, 0.1667, 0.2481], ["H", 0.3333, 0.5, 0.2481], ["H", 0.5, 0.8333, 0.2481], ["H", 0.5, 0.3333, 0.2481], ["H", 0.6667, 0.6667, 0.2481], ["H", 0.8333, 0.0, 0.2481], ["H", 0.6667, 0.1667, 0.2481], ["H", 0.8333, 0.5, 0.2481], ["H", 0.0, 0.8333, 0.2481], ["H", 0.0, 0.3333, 0.2481], ["O", 0.1421, 0.4701, 0.7804], ["Ga", 0.078, 0.8531, 0.6439], ["Ga", 0.081, 0.7445, 0.8424], ["Ga", 0.4523, 0.1802, 0.7389], ["Ga", 0.4953, 0.1742, 0.6272], ["O", 0.4987, 0.0149, 0.6126], ["O", 0.4728, 0.0239, 0.8743], ["O", 0.0101, 0.0025, 0.9663], ["Ga", 0.676, 0.6226, 0.7818], ["O", 0.3348, 0.2159, 0.7162], ["O", 0.1865, 0.3411, 0.6124], ["Ga", 0.7856, 0.2995, 0.7179], ["O", 0.7423, 0.5223, 0.8018], ["O", 0.0909, 0.9274, 0.8283], ["Ga", 0.3969, 0.5121, 0.6404], ["Ba", 0.5035, 0.889, 0.6616], ["Ga", 0.6279, 0.0096, 0.8592], ["O", 0.7782, 0.9829, 0.6635], ["O", 0.6845, 0.8327, 0.9653], ["Ga", 0.1625, 0.6552, 0.7805], ["O", 0.5466, 0.8213, 0.7169], ["O", 0.9019, 0.5608, 0.8549], ["O", 0.5682, 0.8261, 0.875], ["O", 0.3388, 0.0266, 0.9228], ["O", 0.6913, 0.1168, 0.704], ["Ga", 0.5349, 0.2204, 0.8759], ["O", 0.8513, 0.8432, 0.8651], ["O", 0.3278, 0.6615, 0.9656], ["O", 0.1908, 0.4301, 0.7138], ["O", 0.6689, 0.9883, 0.7601], ["O", 0.0502, 0.1936, 0.6626], ["Ga", 0.8482, 0.3518, 0.8486], ["O", 0.6199, 0.983, 0.8209], ["Ga", 0.1999, 0.1455, 0.8404], ["O", 0.7793, 0.1914, 0.8719], ["O", 0.8953, 0.2918, 0.7479], ["O", 0.5894, 0.5681, 0.8544], ["O", 0.3799, 0.9854, 0.7385], ["Ga", 0.1797, 0.0069, 0.9457], ["Ga", 0.9499, 0.9933, 0.6781], ["Ga", 0.7161, 0.5215, 0.8394], ["O", 0.4742, 0.5246, 0.7794], ["Ga", 0.1776, 0.187, 0.6332], ["Ba", 0.4865, 0.5505, 0.7129], ["Ba", 0.397, 0.8095, 0.9178], ["O", 0.389, 0.1974, 0.776], ["O", 0.009, 0.5115, 0.6133], ["O", 0.9302, 0.0684, 0.8026], ["O", 0.3332, 0.1675, 0.9656], ["Ga", 0.8675, 0.1704, 0.6495], ["O", 0.8758, 0.4982, 0.7095], ["O", 0.0883, 0.9719, 0.9099], ["Ga", 0.9599, 0.0048, 0.8892], ["Ga", 0.6631, 0.723, 0.8779], ["O", 0.4877, 0.1583, 0.665], ["O", 0.0385, 0.6976, 0.7613], ["O", 0.7376, 0.7943, 0.805], ["Ga", 0.0553, 0.2822, 0.8011], ["O", 0.5042, 0.5077, 0.6113], ["O", 0.7105, 0.6895, 0.9131], ["O", 0.9194, 0.335, 0.6714], ["O", 0.9116, 0.9943, 0.7165], ["Ga", 0.8484, 0.0, 0.9505], ["Ga", 0.7319, 0.9626, 0.7938], ["Ba", 0.4144, 0.6658, 0.8207], ["Ga", 0.4654, 0.8787, 0.7456], ["O", 0.6422, 0.317, 0.7391], ["O", 0.335, 0.3297, 0.659], ["O", 0.5976, 0.2846, 0.9114], ["O", 0.338, 0.6782, 0.6126], ["O", 0.5059, 0.0186, 0.9637], ["O", 0.8253, 0.6666, 0.9659], ["Ga", 0.264, 0.991, 0.8865], ["Ga", 0.1732, 0.6328, 0.6338], ["O", 0.5686, 0.6488, 0.6608], ["O", 0.8973, 0.8111, 0.6616], ["O", 0.1646, 0.8014, 0.8775], ["O", 0.8317, 0.1801, 0.6132], ["O", 0.7525, 0.66, 0.7462], ["Ga", 0.0884, 0.3655, 0.7457], ["Ga", 0.1663, 0.5012, 0.9495], ["O", 0.5025, 0.5101, 0.966], ["O", 0.0273, 0.0176, 0.614], ["O", 0.3588, 0.7499, 0.7725], ["O", 0.1603, 0.0305, 0.665], ["Ba", 0.8469, 0.2894, 0.9229], ["O", 0.6566, 0.332, 0.6127], ["Ga", 0.501, 0.1787, 0.944], ["O", 0.6514, 0.3229, 0.846], ["Ba", 0.1097, 0.9868, 0.7509], ["O", 0.1452, 0.2472, 0.766], ["O", 0.1135, 0.7152, 0.6606], ["O", 0.8535, 0.0415, 0.9141], ["Ba", 0.8215, 0.5032, 0.655], ["O", 0.1701, 0.837, 0.6121], ["Ga", 0.1107, 0.3846, 0.6787], ["Ga", 0.9151, 0.9288, 0.8292], ["O", 0.6649, 0.8405, 0.6126], ["O", 0.3332, 0.1657, 0.8671], ["O", 0.1611, 0.3415, 0.9655], ["Ga", 0.736, 0.9898, 0.7203], ["O", 0.8254, 0.6812, 0.6137], ["O", 0.3308, 0.1692, 0.6116], ["O", 0.033, 0.1143, 0.8576], ["O", 0.1541, 0.8402, 0.9645], ["Ba", 0.6747, 0.2434, 0.7884], ["Ga", 0.3354, 0.3317, 0.7817], ["Ga", 0.8775, 0.5945, 0.74], ["O", 0.1345, 0.5421, 0.9149], ["Ba", 0.9657, 0.6648, 0.9183], ["O", 0.2359, 0.3009, 0.8179], ["Ga", 0.3415, 0.1824, 0.679], ["Ga", 0.7321, 0.7585, 0.6377], ["O", 0.1757, 0.6905, 0.819], ["Ga", 0.6606, 0.6501, 0.949], ["O", 0.8332, 0.1478, 0.9672], ["O", 0.92, 0.3208, 0.8173], ["O", 0.2512, 0.5405, 0.6584], ["O", 0.6588, 0.3217, 0.9654], ["O", 0.999, 0.4955, 0.9661]]}, "structure_after_r2scan": {"lattice_angstrom": [[9.228, 5.328, 0.0], [-9.228, 5.328, 0.0], [0.0, 0.0, 47.442]], "sites_fractional": [["Si", 0.0008, 0.5007, 0.5782], ["Si", 0.1651, 0.8347, 0.5776], ["Si", 0.0027, 0.0024, 0.5786], ["Si", 0.1708, 0.3369, 0.5773], ["Si", 0.3346, 0.6697, 0.5776], ["Si", 0.3314, 0.1669, 0.5757], ["Si", 0.4999, 0.5018, 0.5768], ["Si", 0.667, 0.8343, 0.5782], ["Si", 0.5, 0.0006, 0.5774], ["Si", 0.6651, 0.3332, 0.5775], ["Si", 0.8301, 0.6674, 0.5781], ["Si", 0.8333, 0.1682, 0.5791], ["C", 0.1668, 0.6682, 0.5647], ["C", 0.3329, 0.0002, 0.5641], ["C", 0.1662, 0.1682, 0.564], ["C", 0.334, 0.5034, 0.564], ["C", 0.5011, 0.8351, 0.5648], ["C", 0.4995, 0.334, 0.5639], ["C", 0.6665, 0.6682, 0.564], ["C", 0.8348, 0.0019, 0.5657], ["C", 0.6674, 0.1675, 0.5646], ["C", 0.8332, 0.5007, 0.5654], ["C", 0.9984, 0.8341, 0.5649], ["C", 0.001, 0.3341, 0.5653], ["Si", 0.1666, 0.6667, 0.5248], ["Si", 0.3332, 0.9997, 0.5245], ["Si", 0.1662, 0.1667, 0.5244], ["Si", 0.3333, 0.5007, 0.5245], ["Si", 0.5002, 0.8336, 0.5248], ["Si", 0.5, 0.3334, 0.5244], ["Si", 0.6668, 0.6672, 0.5246], ["Si", 0.8337, 0.0004, 0.5253], ["Si", 0.667, 0.1667, 0.5248], ["Si", 0.8332, 0.5, 0.525], ["Si", 0.9994, 0.8334, 0.525], ["Si", 0.0, 0.3332, 0.5251], ["C", 0.1667, 0.5, 0.5114], ["C", 0.3333, 0.8333, 0.5114], ["C", 0.1667, 1.0, 0.5114], ["C", 0.3333, 0.3333, 0.5114], ["C", 0.5, 0.6667, 0.5114], ["C", 0.5, 0.1667, 0.5114], ["C", 0.6667, 0.5, 0.5114], ["C", 0.8333, 0.8333, 0.5114], ["C", 0.6667, 1.0, 0.5114], ["C", 0.8333, 0.3333, 0.5114], ["C", 0.0, 0.6667, 0.5114], ["C", 0.0, 0.1667, 0.5114], ["Si", 0.1667, 0.5, 0.4715], ["Si", 0.3333, 0.8333, 0.4715], ["Si", 0.1667, 1.0, 0.4715], ["Si", 0.3333, 0.3333, 0.4715], ["Si", 0.5, 0.6667, 0.4715], ["Si", 0.5, 0.1667, 0.4715], ["Si", 0.6667, 0.5, 0.4715], ["Si", 0.8333, 0.8333, 0.4715], ["Si", 0.6667, 1.0, 0.4715], ["Si", 0.8333, 0.3333, 0.4715], ["Si", 0.0, 0.6667, 0.4715], ["Si", 0.0, 0.1667, 0.4715], ["C", 0.1667, 0.6667, 0.4582], ["C", 0.3333, 0.0, 0.4582], ["C", 0.1667, 0.1667, 0.4582], ["C", 0.3333, 0.5, 0.4582], ["C", 0.5, 0.8333, 0.4582], ["C", 0.5, 0.3333, 0.4582], ["C", 0.6667, 0.6667, 0.4582], ["C", 0.8333, 0.0, 0.4582], ["C", 0.6667, 0.1667, 0.4582], ["C", 0.8333, 0.5, 0.4582], ["C", 0.0, 0.8333, 0.4582], ["C", 0.0, 0.3333, 0.4582], ["Si", 0.1667, 0.6667, 0.4184], ["Si", 0.3333, 0.0, 0.4184], ["Si", 0.1667, 0.1667, 0.4184], ["Si", 0.3333, 0.5, 0.4184], ["Si", 0.5, 0.8333, 0.4184], ["Si", 0.5, 0.3333, 0.4184], ["Si", 0.6667, 0.6667, 0.4184], ["Si", 0.8333, 0.0, 0.4184], ["Si", 0.6667, 0.1667, 0.4184], ["Si", 0.8333, 0.5, 0.4184], ["Si", 0.0, 0.8333, 0.4184], ["Si", 0.0, 0.3333, 0.4184], ["C", 1.0, 0.5, 0.4053], ["C", 0.1667, 0.8333, 0.4053], ["C", 0.0, 0.0, 0.4053], ["C", 0.1667, 0.3333, 0.4053], ["C", 0.3333, 0.6667, 0.4053], ["C", 0.3333, 0.1667, 0.4053], ["C", 0.5, 0.5, 0.4053], ["C", 0.6667, 0.8333, 0.4053], ["C", 0.5, 1.0, 0.4053], ["C", 0.6667, 0.3333, 0.4053], ["C", 0.8333, 0.6667, 0.4053], ["C", 0.8333, 0.1667, 0.4053], ["Si", 1.0, 0.5, 0.3653], ["Si", 0.1667, 0.8333, 0.3653], ["Si", 0.0, 0.0, 0.3653], ["Si", 0.1667, 0.3333, 0.3653], ["Si", 0.3333, 0.6667, 0.3653], ["Si", 0.3333, 0.1667, 0.3653], ["Si", 0.5, 0.5, 0.3653], ["Si", 0.6667, 0.8333, 0.3653], ["Si", 0.5, 1.0, 0.3653], ["Si", 0.6667, 0.3333, 0.3653], ["Si", 0.8333, 0.6667, 0.3653], ["Si", 0.8333, 0.1667, 0.3653], ["C", 0.1667, 0.6667, 0.3521], ["C", 0.3333, 0.0, 0.3521], ["C", 0.1667, 0.1667, 0.3521], ["C", 0.3333, 0.5, 0.3521], ["C", 0.5, 0.8333, 0.3521], ["C", 0.5, 0.3333, 0.3521], ["C", 0.6667, 0.6667, 0.3521], ["C", 0.8333, 0.0, 0.3521], ["C", 0.6667, 0.1667, 0.3521], ["C", 0.8333, 0.5, 0.3521], ["C", 0.0, 0.8333, 0.3521], ["C", 0.0, 0.3333, 0.3521], ["H", 0.1667, 0.6667, 0.3295], ["H", 0.3333, 0.0, 0.3295], ["H", 0.1667, 0.1667, 0.3295], ["H", 0.3333, 0.5, 0.3295], ["H", 0.5, 0.8333, 0.3295], ["H", 0.5, 0.3333, 0.3295], ["H", 0.6667, 0.6667, 0.3295], ["H", 0.8333, 0.0, 0.3295], ["H", 0.6667, 0.1667, 0.3295], ["H", 0.8333, 0.5, 0.3295], ["H", 0.0, 0.8333, 0.3295], ["H", 0.0, 0.3333, 0.3295], ["Si", 0.9969, 0.497, 0.0001], ["Si", 0.1647, 0.8311, 0.9992], ["Si", 0.0033, 0.9981, 0.0016], ["Si", 0.1648, 0.3324, 0.9996], ["Si", 0.3324, 0.6647, 1.0], ["Si", 0.334, 0.1668, 0.0004], ["Si", 0.497, 0.498, 0.0], ["Si", 0.6666, 0.83, 0.0009], ["Si", 0.5017, 0.002, 0.9982], ["Si", 0.6654, 0.3305, 0.9991], ["Si", 0.8326, 0.6644, 0.0004], ["Si", 0.8328, 0.1642, 0.0009], ["C", 0.1656, 0.6656, 0.0128], ["C", 0.3331, 0.9985, 0.0125], ["C", 0.1675, 0.1668, 0.013], ["C", 0.3317, 0.4983, 0.0134], ["C", 0.5005, 0.8336, 0.0118], ["C", 0.4996, 0.3325, 0.0129], ["C", 0.6653, 0.6644, 0.0135], ["C", 0.8341, 0.997, 0.0134], ["C", 0.6668, 0.1654, 0.0131], ["C", 0.8314, 0.4977, 0.0128], ["C", 0.9996, 0.8309, 0.0136], ["C", 0.9985, 0.3313, 0.0135], ["Si", 0.1663, 0.6666, 0.0528], ["Si", 0.3335, 0.9995, 0.0526], ["Si", 0.1671, 0.1671, 0.0531], ["Si", 0.3328, 0.4995, 0.053], ["Si", 0.5, 0.8336, 0.0526], ["Si", 0.4999, 0.3331, 0.0528], ["Si", 0.6662, 0.6661, 0.0532], ["Si", 0.8334, 0.9992, 0.0534], ["Si", 0.6665, 0.1666, 0.0528], ["Si", 0.8328, 0.4992, 0.0528], ["Si", 1.0, 0.8326, 0.0532], ["Si", 0.9997, 0.3332, 0.0531], ["C", 0.1667, 0.5, 0.0662], ["C", 0.3333, 0.8333, 0.0662], ["C", 0.1667, 1.0, 0.0662], ["C", 0.3333, 0.3333, 0.0662], ["C", 0.5, 0.6667, 0.0662], ["C", 0.5, 0.1667, 0.0662], ["C", 0.6667, 0.5, 0.0662], ["C", 0.8333, 0.8333, 0.0662], ["C", 0.6667, 1.0, 0.0662], ["C", 0.8333, 0.3333, 0.0662], ["C", 0.0, 0.6667, 0.0662], ["C", 0.0, 0.1667, 0.0662], ["Si", 0.1667, 0.5, 0.1061], ["Si", 0.3333, 0.8333, 0.1061], ["Si", 0.1667, 1.0, 0.1061], ["Si", 0.3333, 0.3333, 0.1061], ["Si", 0.5, 0.6667, 0.1061], ["Si", 0.5, 0.1667, 0.1061], ["Si", 0.6667, 0.5, 0.1061], ["Si", 0.8333, 0.8333, 0.1061], ["Si", 0.6667, 1.0, 0.1061], ["Si", 0.8333, 0.3333, 0.1061], ["Si", 0.0, 0.6667, 0.1061], ["Si", 0.0, 0.1667, 0.1061], ["C", 0.1667, 0.6667, 0.1194], ["C", 0.3333, 0.0, 0.1194], ["C", 0.1667, 0.1667, 0.1194], ["C", 0.3333, 0.5, 0.1194], ["C", 0.5, 0.8333, 0.1194], ["C", 0.5, 0.3333, 0.1194], ["C", 0.6667, 0.6667, 0.1194], ["C", 0.8333, 0.0, 0.1194], ["C", 0.6667, 0.1667, 0.1194], ["C", 0.8333, 0.5, 0.1194], ["C", 0.0, 0.8333, 0.1194], ["C", 0.0, 0.3333, 0.1194], ["Si", 0.1667, 0.6667, 0.1592], ["Si", 0.3333, 0.0, 0.1592], ["Si", 0.1667, 0.1667, 0.1592], ["Si", 0.3333, 0.5, 0.1592], ["Si", 0.5, 0.8333, 0.1592], ["Si", 0.5, 0.3333, 0.1592], ["Si", 0.6667, 0.6667, 0.1592], ["Si", 0.8333, 0.0, 0.1592], ["Si", 0.6667, 0.1667, 0.1592], ["Si", 0.8333, 0.5, 0.1592], ["Si", 0.0, 0.8333, 0.1592], ["Si", 0.0, 0.3333, 0.1592], ["C", 1.0, 0.5, 0.1724], ["C", 0.1667, 0.8333, 0.1724], ["C", 0.0, 0.0, 0.1724], ["C", 0.1667, 0.3333, 0.1724], ["C", 0.3333, 0.6667, 0.1724], ["C", 0.3333, 0.1667, 0.1724], ["C", 0.5, 0.5, 0.1724], ["C", 0.6667, 0.8333, 0.1724], ["C", 0.5, 1.0, 0.1724], ["C", 0.6667, 0.3333, 0.1724], ["C", 0.8333, 0.6667, 0.1724], ["C", 0.8333, 0.1667, 0.1724], ["Si", 1.0, 0.5, 0.2123], ["Si", 0.1667, 0.8333, 0.2123], ["Si", 0.0, 0.0, 0.2123], ["Si", 0.1667, 0.3333, 0.2123], ["Si", 0.3333, 0.6667, 0.2123], ["Si", 0.3333, 0.1667, 0.2123], ["Si", 0.5, 0.5, 0.2123], ["Si", 0.6667, 0.8333, 0.2123], ["Si", 0.5, 1.0, 0.2123], ["Si", 0.6667, 0.3333, 0.2123], ["Si", 0.8333, 0.6667, 0.2123], ["Si", 0.8333, 0.1667, 0.2123], ["C", 0.1667, 0.6667, 0.2256], ["C", 0.3333, 0.0, 0.2256], ["C", 0.1667, 0.1667, 0.2256], ["C", 0.3333, 0.5, 0.2256], ["C", 0.5, 0.8333, 0.2256], ["C", 0.5, 0.3333, 0.2256], ["C", 0.6667, 0.6667, 0.2256], ["C", 0.8333, 0.0, 0.2256], ["C", 0.6667, 0.1667, 0.2256], ["C", 0.8333, 0.5, 0.2256], ["C", 0.0, 0.8333, 0.2256], ["C", 0.0, 0.3333, 0.2256], ["H", 0.1667, 0.6667, 0.2481], ["H", 0.3333, 0.0, 0.2481], ["H", 0.1667, 0.1667, 0.2481], ["H", 0.3333, 0.5, 0.2481], ["H", 0.5, 0.8333, 0.2481], ["H", 0.5, 0.3333, 0.2481], ["H", 0.6667, 0.6667, 0.2481], ["H", 0.8333, 0.0, 0.2481], ["H", 0.6667, 0.1667, 0.2481], ["H", 0.8333, 0.5, 0.2481], ["H", 0.0, 0.8333, 0.2481], ["H", 0.0, 0.3333, 0.2481], ["O", 0.1406, 0.449, 0.78], ["Ga", 0.0707, 0.8385, 0.6437], ["Ga", 0.0788, 0.7252, 0.8425], ["Ga", 0.4601, 0.1694, 0.7374], ["Ga", 0.4904, 0.1643, 0.6265], ["O", 0.496, 0.0069, 0.6121], ["O", 0.4728, 0.003, 0.8737], ["O", 0.0104, 0.9999, 0.9658], ["Ga", 0.67, 0.6008, 0.7821], ["O", 0.3378, 0.2026, 0.7156], ["O", 0.1919, 0.3397, 0.6119], ["Ga", 0.7932, 0.2868, 0.7144], ["O", 0.7376, 0.4998, 0.8014], ["O", 0.0866, 0.9082, 0.8279], ["Ga", 0.3851, 0.4943, 0.6391], ["Ba", 0.4964, 0.8725, 0.6603], ["Ga", 0.627, 0.9886, 0.8588], ["O", 0.7719, 0.9718, 0.6646], ["O", 0.6819, 0.8282, 0.9647], ["Ga", 0.1543, 0.6321, 0.7797], ["O", 0.5414, 0.8036, 0.7158], ["O", 0.9006, 0.5392, 0.8542], ["O", 0.5638, 0.8034, 0.8739], ["O", 0.3366, 0.0155, 0.9228], ["O", 0.6787, 0.0981, 0.7044], ["Ga", 0.5319, 0.1975, 0.8754], ["O", 0.8464, 0.8284, 0.8647], ["O", 0.3263, 0.6583, 0.9655], ["O", 0.1914, 0.4089, 0.7132], ["O", 0.6652, 0.9685, 0.7594], ["O", 0.0447, 0.1807, 0.6612], ["Ga", 0.8467, 0.3302, 0.8482], ["O", 0.6196, 0.964, 0.8203], ["Ga", 0.1954, 0.1221, 0.8405], ["O", 0.7808, 0.1706, 0.8713], ["O", 0.8982, 0.2775, 0.7451], ["O", 0.5897, 0.5493, 0.8534], ["O", 0.382, 0.9729, 0.7373], ["Ga", 0.179, 0.0011, 0.9459], ["Ga", 0.9445, 0.9766, 0.6771], ["Ga", 0.714, 0.4982, 0.8392], ["O", 0.4688, 0.5054, 0.7802], ["Ga", 0.1732, 0.1789, 0.6317], ["Ba", 0.4849, 0.5358, 0.7123], ["Ba", 0.4075, 0.8059, 0.9191], ["O", 0.3964, 0.1849, 0.7745], ["O", 0.0049, 0.5037, 0.6129], ["O", 0.9267, 0.0494, 0.8021], ["O", 0.3326, 0.1632, 0.965], ["Ga", 0.8602, 0.1543, 0.6493], ["O", 0.8701, 0.4865, 0.7074], ["O", 0.0857, 0.9609, 0.9098], ["Ga", 0.9542, 0.9898, 0.8891], ["Ga", 0.6594, 0.7016, 0.8777], ["O", 0.4796, 0.1431, 0.6642], ["O", 0.0264, 0.6673, 0.7602], ["O", 0.7372, 0.7757, 0.804], ["Ga", 0.0551, 0.2608, 0.801], ["O", 0.5045, 0.5064, 0.6108], ["O", 0.7064, 0.6709, 0.9129], ["O", 0.9097, 0.3139, 0.6734], ["O", 0.9065, 0.9757, 0.7155], ["Ga", 0.8473, 0.9954, 0.9508], ["Ga", 0.7293, 0.9422, 0.7929], ["Ba", 0.4074, 0.6474, 0.8205], ["Ga", 0.463, 0.8617, 0.7449], ["O", 0.6509, 0.3069, 0.7379], ["O", 0.3285, 0.3136, 0.6582], ["O", 0.597, 0.2641, 0.9106], ["O", 0.3344, 0.6716, 0.6126], ["O", 0.5063, 0.0134, 0.9636], ["O", 0.826, 0.665, 0.9658], ["Ga", 0.2565, 0.9743, 0.8874], ["Ga", 0.1684, 0.6199, 0.6335], ["O", 0.5581, 0.631, 0.6601], ["O", 0.8875, 0.7956, 0.6599], ["O", 0.1596, 0.7863, 0.8773], ["O", 0.8303, 0.1759, 0.6133], ["O", 0.7397, 0.6329, 0.7461], ["Ga", 0.0902, 0.345, 0.7453], ["Ga", 0.166, 0.4971, 0.9498], ["O", 0.5004, 0.5071, 0.9656], ["O", 0.024, 0.0133, 0.6133], ["O", 0.3504, 0.7304, 0.7711], ["O", 0.1498, 0.0114, 0.6662], ["Ba", 0.8501, 0.2819, 0.922], ["O", 0.6508, 0.3239, 0.6122], ["Ga", 0.5007, 0.1712, 0.9442], ["O", 0.6497, 0.2999, 0.8453], ["Ba", 0.113, 0.9652, 0.748], ["O", 0.145, 0.2256, 0.7654], ["O", 0.108, 0.7018, 0.6601], ["O", 0.8475, 0.0264, 0.9139], ["Ba", 0.8187, 0.4892, 0.6534], ["O", 0.1654, 0.832, 0.612], ["Ga", 0.1054, 0.3668, 0.6787], ["Ga", 0.911, 0.9098, 0.8288], ["O", 0.6637, 0.8328, 0.6126], ["O", 0.3319, 0.1446, 0.8664], ["O", 0.16, 0.3366, 0.9652], ["Ga", 0.7306, 0.9721, 0.7184], ["O", 0.8206, 0.6676, 0.6127], ["O", 0.3277, 0.1628, 0.6111], ["O", 0.0312, 0.098, 0.8574], ["O", 0.1528, 0.8349, 0.9645], ["Ba", 0.6759, 0.2226, 0.7873], ["Ga", 0.3343, 0.3108, 0.7816], ["Ga", 0.8598, 0.5607, 0.7401], ["O", 0.1355, 0.5336, 0.9147], ["Ba", 0.9696, 0.6573, 0.9205], ["O", 0.2326, 0.2753, 0.8173], ["Ga", 0.333, 0.1653, 0.6783], ["Ga", 0.7177, 0.7327, 0.6359], ["O", 0.1708, 0.6739, 0.818], ["Ga", 0.6609, 0.6455, 0.9493], ["O", 0.8322, 0.1445, 0.9665], ["O", 0.9227, 0.3045, 0.8169], ["O", 0.24, 0.5225, 0.6578], ["O", 0.6573, 0.3192, 0.9648], ["O", 0.9983, 0.4926, 0.9656]]}, "definitions": "The barrier for holes is the channel's valence edge less the insulator's, and that for electrons is the insulator's conduction edge less the channel's. By our own rule, the glass's valence edge passes over one filled level for every 20 anions, which in oxides usually puts it 0.2 to 0.7 eV under the highest, and with nitrogen can put it further. Its conduction edge passes over up to as many empty levels that are spread over fewer than ten atoms.", "run_times": ["r²SCAN and HSE06 on the channel's crystal (8 atoms): 8 s on 16 vCPUs (Intel Xeon).", "melt, quench and vibrations of the glass with PET-MAD, 6 runs (120 atoms): 3,152 to 3,788 s each on 4 vCPUs (AMD EPYC).", "r²SCAN relaxation of the glass in the DFT code, 6 runs (120 atoms): 149 to 359 s each on 16 vCPUs (AMD EPYC, Intel Xeon).", "levels of the glass in the DFT code, once with HSE06 and twice with dielectric-dependent PBE0, 6 runs (120 atoms): 638 to 906 s each on 16 vCPUs (AMD EPYC, Intel Xeon).", "melt and quench of the insulator on the channel with PET-MAD, 10 runs (288 atoms): 1,156 to 4,419 s each on 16 vCPUs (AMD EPYC).", "r²SCAN relaxation of the stack in the DFT code, 10 runs (384 atoms): 206 to 822 s each on 16 vCPUs (Intel Xeon)."]}